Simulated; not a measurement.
{"formula": "ScIrZn", "space_group": "P-62m", "property": "orbital make-up of the electronic states", "method": {"name": "r²SCAN, with Löwdin's projections of the states", "program": "our DFT code", "known_error": "In our tests on 61 crystals, our DFT code and VASP agreed within 0.05 eV on a centre and 1 point on a share nine times in ten, but another choice of orbitals often changes a share by 10 to 60% of itself, and typically moves a centre by 0.1 eV, or by 0.3 for an early metal's d and 0.7 for a metal's p."}, "notes": ["Our DFT code projects the states on free atoms' orbitals, made orthogonal by Löwdin's method, and our own script averages over energy, so counts and shares are approximate.", "A shell's centre is the mean energy of the middle 80% of its filled states, over all its element's atoms, and its marks are the means around their 10% and 90% points. Its count includes its share of the bonds, so a formally empty shell has one too.", "In our tests against measurement (in arXiv:1505.05245 and arXiv:2007.11150), r²SCAN put the d states of Zn and Cd 1.6 to 3.2 eV too high.", "Energies are from the Fermi level, and states are counted down to −12 eV, or −17 for Sc 3d and Zn 3d. A shell may have gaps between its marks, so its centre is a mean and needn't be a level. Weight in a distant band can pull a mark far out, and the centre too.", "Densities of states are of both spins, and are converged to about 5%, except beside narrow peaks and in dips. Those at the Fermi level are averaged over about 0.1 eV, so beside a steep edge they take in its tail.", "The rest of the states lies in shells that aren't named, such as most elements' outer s, or in no orbital, as between the atoms. Most metals' empty p shells aren't projected on, so their neighbours' counts and shares take in part of that weight.", "The d shell of Sc is wide enough to take in part of the neighbours' states, so its weight in the filled states and at the Fermi level can be too high.", "These states are calculated without spin–orbit coupling, which would split Ir 5d."], "structure": {"cell": {"a": 7.335, "c": 3.157}, "sites": [["Sc", "3f", 0.3835, 0, 0], ["Ir", "1a", 0, 0, 0], ["Ir", "2d", "1/3", "2/3", 0.5], ["Zn", "3g", 0.7177, 0, 0.5]], "relaxed_in": "r²SCAN", "starting_structure": "a calculated one from the Alexandria database"}, "values": {"filled_shells": {"Sc 3d": {"electrons_per_atom": 2.0, "centre_eV": -2.59, "lower_mark_eV": -5.4, "upper_mark_eV": -0.5}, "Ir 5d": {"electrons_per_atom": 8.3, "centre_eV": -2.78, "lower_mark_eV": -4.6, "upper_mark_eV": -1.5}, "Zn 3d": {"electrons_per_atom": 9.9, "centre_eV": -7.43, "lower_mark_eV": -7.6, "upper_mark_eV": -7.1}}, "states_at_the_fermi_level_per_eV_per_atom": 0.6, "mean_states_per_eV_per_atom_in_ranges_from_the_fermi_level": {"−1.5 to 0 eV": 0.48, "−0.3 to 0 eV": 0.34, "0 to 0.3 eV": 0.9, "0 to 1.5 eV": 0.58}, "shares_at_the_fermi_level_percent": {"Sc 3d": 44, "Ir 5d": 19, "Zn 3d": 1, "the rest": 36}, "states_at_the_fermi_level_per_eV_per_atom_of_its_element": {"Sc 3d": 0.8, "Ir 5d": 0.34, "Zn 3d": 0.01}}, "ground_state": {"method": "r²SCAN", "program": "our DFT code", "energy_above_hull_meV_per_atom": 96, "magnetic_order": "none"}, "notes_on_the_results": {"notes": ["Within 1.5 eV of the Fermi level the density of states, per eV and atom and averaged over about 0.1 eV, is highest (1.10) at −1.40 eV. It stays above half of that from −1.58 to −1.23 eV, which reaches beyond those 1.5 eV. Within 1.5 eV of the Fermi level it is lowest (0.24) at −0.35 eV."]}, "run_times": {"this_property": ["Our DFT code, r²SCAN single point with density of states (9 atoms, 396 k-points, 2,541-point k-mesh for the density of states): 30 s on 16 vCPUs (Intel Xeon)."]}}